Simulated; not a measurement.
{"material": "amorphous Ta₅₃Zr₄₇", "nominal_atomic_percent": {"Ta": 53.0, "Zr": 47.0}, "how_its_cells_were_made": "The learned potential PET-MAD-S 1.6 cooled 6 melts of about 100 atoms (starting temperature 2500 to 2600 K) at 19 to 180 K/ps, with its pressure corrected to DFT's, to 45% of their starting temperature, and then to 300 K in a few ps. VASP, in r²SCAN at one k-point, without spin, then relaxed each glass's atoms and volume at 0 K. So fast a quench leaves more disorder than a real glass has, and the composition may really crystallise or unmix.", "cell": "Number 6 of 6. One cell's values scatter about the glass's.", "atoms_in_the_cell": {"Ta": 54, "Zr": 48}, "structure": {"method": "A learned potential's quench, relaxed in r²SCAN by VASP.", "cubic_cell_side_angstrom": 12.83, "positions_angstrom": {"Ta": [[2.44, 2.98, 5.67], [2.86, 10.11, 10.93], [4.15, 7.12, 7.39], [5.25, 8.28, 5.02], [4.9, 3.16, 4.28], [5.81, 6.9, 0.19], [12.52, 9.23, 3.46], [0.36, 6.53, 11.6], [10.09, 3.25, 1.28], [1.74, 0.19, 1.99], [10.49, 5.61, 12.53], [5.99, 4.11, 11.95], [1.06, 1.17, 9.85], [3.62, 12.81, 9.33], [8.15, 3.83, 3.44], [4.55, 9.61, 0.23], [10.93, 5.38, 10.0], [8.02, 4.98, 0.75], [11.17, 3.57, 3.75], [11.85, 7.98, 0.88], [6.28, 9.19, 7.32], [4.48, 6.92, 2.54], [8.85, 7.71, 0.71], [5.62, 4.47, 2.02], [2.99, 2.67, 8.44], [11.57, 5.08, 7.41], [7.86, 9.15, 9.46], [7.41, 6.71, 2.95], [10.26, 8.09, 11.0], [5.5, 10.88, 10.47], [1.68, 2.24, 0.07], [12.3, 1.7, 1.74], [0.34, 2.68, 7.28], [8.88, 4.29, 8.38], [2.32, 7.74, 9.62], [4.22, 11.61, 2.45], [5.09, 8.11, 10.32], [4.78, 1.39, 6.48], [10.8, 10.14, 9.25], [7.2, 9.29, 12.09], [9.74, 9.1, 2.88], [3.26, 0.75, 4.2], [11.8, 11.68, 2.19], [8.36, 0.23, 5.81], [8.94, 10.9, 7.37], [1.51, 11.24, 4.27], [4.66, 4.33, 6.97], [8.56, 11.51, 2.11], [6.38, 11.88, 0.41], [6.18, 5.61, 5.03], [11.15, 12.68, 10.36], [3.27, 5.7, 4.76], [4.39, 11.17, 5.32], [2.7, 7.72, 12.62]], "Zr": [[3.67, 2.63, 11.2], [7.34, 1.97, 1.1], [0.37, 5.02, 4.9], [10.34, 10.38, 12.77], [3.12, 5.0, 0.33], [1.81, 5.44, 7.45], [11.48, 12.77, 7.45], [0.29, 12.45, 12.28], [11.21, 2.54, 9.13], [4.07, 5.44, 9.99], [6.28, 0.55, 3.77], [1.04, 4.22, 10.1], [8.81, 3.06, 11.22], [9.23, 5.48, 5.58], [10.28, 2.55, 6.22], [0.05, 1.12, 4.57], [12.79, 4.67, 1.2], [12.36, 10.11, 6.54], [10.38, 6.14, 2.69], [3.61, 10.03, 8.0], [8.39, 11.71, 10.7], [1.29, 6.86, 2.53], [11.91, 2.76, 11.81], [9.71, 7.45, 8.11], [8.44, 8.29, 5.54], [8.65, 1.09, 8.61], [0.08, 9.38, 11.31], [6.08, 3.04, 9.11], [7.27, 2.97, 6.21], [7.29, 10.69, 4.82], [12.58, 7.7, 8.66], [6.76, 6.27, 7.95], [3.13, 9.14, 3.17], [1.8, 8.27, 5.87], [10.47, 11.23, 4.71], [0.85, 11.07, 9.04], [2.1, 3.34, 2.85], [6.24, 12.14, 7.84], [11.52, 7.48, 5.49], [6.46, 9.41, 2.28], [3.45, 12.46, 12.33], [9.7, 1.1, 3.33], [4.43, 1.73, 1.39], [7.84, 6.28, 10.81], [2.03, 0.08, 6.86], [6.15, 0.93, 11.0], [9.88, 0.52, 0.13], [1.42, 10.17, 1.09]]}}, "density": {"method": "The volume that VASP's r²SCAN gave after the learned potential's quench.", "known_error": "Against 31 measured amorphous metals it was 3% high on average, and its root-mean-square error in a change was 9%.", "g_per_cm3": 11.1}, "resistivity": {"method": "Calculated by the Kubo–Greenwood formula, in r²SCAN without spin, by our plane-wave PAW DFT code, at 500 eV on a shifted 3×3×3 mesh. The formula's delta function is broadened to a half-width of 0.1 eV at 1/e of its height. The conductivity is averaged over the axes. The structure is VASP's relaxed one, with no thermal motion, so the temperature enters only by the Fermi function. Spin–orbit coupling, localisation beyond the cell, and a real sample's impurities, voids and surfaces are left out.", "known_error": "It narrowly missed our bar on 93 measured amorphous metals with under 40% of Mn, Fe and Co. It was about 10% low on average, and the root-mean-square error of the logarithm was 26% (32% among films), against 53% for one constant. By a split made afterwards, the 71 that are based on transition metals give 21% against 28%, with 83% of clearly different pairs in the right order, where our bar is 85%. All ten that measure over 300 µΩ cm came out at 0.4 to 0.7 of that. Only one of the 93 held nitrogen, and none was a boride or phosphide of an early transition metal.", "at_300_k_microohm_cm": 137.0, "at_other_broadenings_microohm_cm": {"0.05 eV": 138.0, "0.2 eV": 137.0, "0.4 eV": 133.0}, "notes_on_the_results": {"cautions": ["Among the checked alloys that were calculated at 100 to 200 µΩ cm, one constant did as well as this method (22%), so a small difference from another such alloy may not be real."]}}, "density_of_states": {"method": "Our sums over the same levels, in r²SCAN without spin, by our plane-wave PAW DFT code, each broadened by exp(−x²/s²) with s = 0.15 eV, and counting both spins.", "known_error": "It wasn't checked against measurements. A measured Sommerfeld coefficient is larger than the bare one, by the electrons' coupling to vibrations and spins.", "at_the_fermi_level_per_ev_and_atom": 1.0}, "run_times": ["r²SCAN ground state and Kubo–Greenwood sums in our DFT code (102 atoms): 472 s on 16 vCPUs (AMD EPYC)."]}